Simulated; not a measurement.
{"formula": "Y2ScGa2", "space_group": "P4/mbm", "property": "relaxed structure and formation energy", "method": {"name": "r²SCAN", "program": "dft", "known_error": "On alloys and other crystals with few anions or none in our tests, it missed measured formation enthalpies by 0.05 eV per atom and volumes by 1.5% on average. Its competing phases and elements may have used one too. Put on one zero, their energies agreed within 0.13 meV per atom in nine of ten, but about one magnetic run in fifty ended in another state."}, "notes": ["A learned potential took the relaxation's first steps, and DFT finished it. No distortion of lower symmetry was looked for, except any that an order of spins or orbitals brings, so the crystal may be unstable against one.", "The hull is built from a list of measured and predicted phases of these elements, in the same method. Most of those were relaxed by a learned potential and then loosely by DFT, which in a few left the potential's cell as it was.", "In our tests the cohesive energies of 22 transition metals missed by 0.4 eV per atom on average, and a compound carries its elements' errors in proportion.", "The states at the Fermi level are averaged over about 0.1 eV.", "The formation energy is relative to hcp Y (ferromagnetic in r²SCAN, unlike the real metal; the moments lower that metal by about 40 meV per Y atom), hcp Sc (ferromagnetic in r²SCAN, unlike the real metal; the moments lower that metal by about 40 meV per Sc atom) and α-Ga.", "Our list of phases has no other structure of this formula, so none was compared."], "values": {"formation_energy_eV_per_atom": -0.649, "energy_above_hull_meV_per_atom": 10, "cohesive_energy_eV_per_atom": 4.24, "band_gap_eV": 0.0, "states_at_fermi_level_per_eV_per_atom": 0.67, "unenhanced_sommerfeld_coefficient_mJ_per_K2_per_mol_of_atoms": 1.57, "density_g_per_cm3": 5.05, "volume_Å3_per_atom": 23.83, "magnetic_order": "none", "dimensions_of_bonding": 3, "is_polar": false, "nearest_neighbours_Å": {"Ga–Ga": 2.59, "Sc–Ga": 2.98, "Y–Ga": 3.01}, "neighbours": {"Y": "6 Ga (2 at 3.01 and 4 at 3.11 Å) and 4 Sc at 3.48 Å", "Sc": "4 Ga at 2.98 Å and 8 Y at 3.48 Å [distorted cuboctahedron]", "Ga": "1 Ga at 2.59 Å, 2 Sc at 2.98 Å and 6 Y (2 at 3.01 and 4 at 3.11 Å)"}, "shortest_distances_of_other_pairs_Å": {"Y–Y": 3.73}, "lowest_mixture_of_other_formulas": [{"formula": "Y3Ga2", "space_group": "I4/mcm", "share_of_atoms": 0.4, "formation_energy_eV_per_atom": -0.653, "structure_is_from": "the Materials Project"}, {"formula": "Y2Sc3Ga4", "space_group": "P2_1/c", "share_of_atoms": 0.36, "formation_energy_eV_per_atom": -0.721, "structure_is_from": "Alexandria"}, {"formula": "YScGa", "space_group": "Pnma", "share_of_atoms": 0.24, "formation_energy_eV_per_atom": -0.575, "structure_is_by_analogy": true}], "energy_above_that_mixture_meV_per_atom": 10}, "structure": {"cell": {"a": 7.493, "c": 4.243}, "sites": [["Y", "4g", 0.1762, 0.6762, 0], ["Sc", "2b", 0, 0, 0.5], ["Ga", "4h", 0.3779, 0.8779, 0.5]], "relaxed_in": "r²SCAN", "before_relaxation": {"source": "a calculated one from the Open Quantum Materials Database", "space_group": "P4/mbm", "cell": {"a": 7.485, "c": 4.261}, "sites": [["Y", "4g", 0.1758, 0.6758, 0], ["Sc", "2b", 0, 0, 0.5], ["Ga", "4h", 0.3768, 0.8768, 0.5]]}}, "notes_on_the_results": {"notes": ["The relaxed crystal is itself among the listed phases, one from OQMD.", "No lower state came from starting with parallel or opposed spins."]}, "run_times": {"relaxation_and_ground_state": ["The learned potential PET-MAD, first guess at the structure, which DFT may not use (10 atoms): 13 s on 4 vCPUs (AMD EPYC).", "r²SCAN single point, 8 runs (10 atoms): from 10 s (180 k-points, light settings) to 21 s (180 k-points, spin-polarised, light settings) on 4 vCPUs (AMD EPYC), summing to 2.3 min.", "r²SCAN single point, 3 runs (20 atoms, spin-polarised, light settings): from 13 s (96 k-points) to 18 s (90 k-points) on 16 vCPUs (AMD EPYC), summing to 48 s.", "r²SCAN relaxation (10 atoms, 160 k-points, 5 steps): 10 s on 16 vCPUs (AMD EPYC).", "r²SCAN single point with band energies (10 atoms, 180 k-points, bands at 118 k-points): 10 s on 16 vCPUs (AMD EPYC).", "Together these used 28 vCPU-minutes."]}}